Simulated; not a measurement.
{"title": "The resistivity that dilute F adds to TiSi2 (C49)", "method": "Plane-wave PAW DFT in our DFT code, at 570 eV with a Fermi–Dirac smearing of 0.1 eV. In a small cell of 72 sites, r²SCAN relaxed each defect from one or more shaken starts with no symmetry, and the lowest end was searched for lower electronic and magnetic states in each functional but LAK, which is run without spin, and only where r²SCAN finds no moment. A moment that gains under 0.01 eV is dropped. That form, and up to two within 0.2 eV of it, were then relaxed with their symmetry held in a large cell of 216 sites at the crystal's own lattice, which chose between them. The resistivity is that of a lone defect in the infinite metal, to all orders in the large cell's self-consistent potential (on 3×3×3 k-points), and is averaged over its equivalent sites and orientations. One at.% is one defect for each 100 of the crystal's atoms. PBEsol, RPBE and LAK take the same structure, scaled to their own volume of the crystal. It's the cold, dilute limit, with no phonons, clusters or Kondo effect, and with no spin–orbit coupling unless that is named.", "our tests": "In our r²SCAN tests on about ten symmetric defects in six good metals, a denser mesh or a smearing of 0.04 eV changed the resistivity by at most 2%, and a cell of half the size by at most 4% (or 5% for one very weak scatterer). On 28 impurities' places, about twice as many fresh starts of the same kinds found nothing lower by more than about 0.01 eV, but other kinds of start often did. The functionals' spread is no bound on the error. Every guest between the sites also had a separate search, which began with it in a host atom's place. That found a lower form for about one in twelve, all in compounds, and their records give that form or tell of it. About half of all the guests between the sites also had a wider search in VASP, which led to a form lower than ours for about 4% of them, so some of the rest probably have one too. Where H, B, C, N, O, F, P, S, Cl or Ar stands for a host atom, it was also searched from farther off that site. That found a lower form or pair at about one site in five, as their records say. Other guests had that search only in a few roomy hosts. About 600 of the searched sites also had a wider search in VASP, which led to a still lower form or pair at about 4% of them, so some of the rest probably have one too.", "lab check": "This method passed its lab check on elemental metals. The main method differed from the measured residual resistivities of 67 solutes and vacancies, in 12 elemental metals, by 30% on average, where our limit for passing is 35%. The 6 vacancies were off by a factor of 1.6 on average (5 too high), and the 12 solutes in cobalt by a factor of 1.6 on average (11 too low). The worst was a magnetic solute, too low by a factor of 4.9 in r²SCAN, but within a quarter in three other functionals. The main method differed from 6 less certain values, among them Ru's only two, by a factor of 2.3 on average. We found no measurement for Rh, Ir or a compound.", "host": {"formula": "TiSi2", "structure": "C49", "space group": "Cmcm (63)", "a, b and c in r²SCAN, Å": [3.528, 13.514, 3.565]}, "defects": [{"defect": "F between the sites", "the added resistivity in the dilute limit, in µΩ·cm per at.%, as a mean over directions": {"r²SCAN": 45.4, "PBEsol": 43.0, "RPBE": 46.3, "LAK": 46.3}, "the methods' range, as % of their mean": 7, "that resistivity along each axis, in r²SCAN": {"a": 34.3, "b": 78.2, "c": 23.6}, "that resistivity from the small cell, in r²SCAN": {"relaxed": 45.1}, "the relaxed defect, in r²SCAN": {"nearest atoms' distances from it, Å (and those of their sites in the perfect crystal)": ["1 Si at 1.69 (1.16)", "1 Ti at 2.07 (1.89)"], "largest move of a host atom, Å": 0.55, "swelling of the crystal at a fixed number of sites, Å³, from the stress": 16.5, "Bader charge, e": -0.98, "host atoms' median Bader charges, e": {"Ti": 1.25}}, "search": {"starts": 7, "of which ended in this form": 2, "next lowest ends, in r²SCAN": [{"eV higher, in the small cell": 0.24, "nearest atoms": {"Si": 1}, "shortest distance, Å": 1.71}, {"eV higher, in the small cell": 0.33, "nearest atoms": {"Si": 2, "Ti": 1}, "shortest distance, Å": 1.77}]}}, {"defect": "F on the Ti site", "the added resistivity in the dilute limit, in µΩ·cm per at.%, as a mean over directions": {"r²SCAN": 97.0, "PBEsol": 89.7, "RPBE": 99.7, "LAK": 98.9}, "the methods' range, as % of their mean": 10, "that resistivity along each axis, in r²SCAN": {"a": 77.0, "b": 164.0, "c": 50.4}, "that resistivity from the small cell, in r²SCAN": {"relaxed": 105.0, "with the host's atoms left on their sites": 123.0}, "the relaxed defect, in r²SCAN": {"nearest atoms' distances from it, Å (and those of their sites in the perfect crystal)": ["1 Si at 1.72 (2.40)"], "largest move of a host atom, Å": 0.71, "distance from the site's middle, Å": 0.2, "swelling of the crystal at a fixed number of sites, Å³, from the stress": 2.2, "Bader charge, e": -0.97, "host atoms' median Bader charges, e": {"Ti": 1.25}}, "search": {"starts": 7, "of which ended in this form": 5, "next lowest ends, in r²SCAN": [{"eV higher, in the small cell": 0.25, "nearest atoms": {"Si": 1}, "shortest distance, Å": 1.73}]}, "doubts": ["Some of these results are doubtful; see the notes after them."], "notes_on_the_results": {"doubts": ["A host atom has moved 0.71 Å from its site, so the name says only how the defect began, and the method is less reliable for it."]}}, {"defect": "F bound to a vacancy on the Si site 4c (number 1)", "the added resistivity in the dilute limit, in µΩ·cm per at.%, as a mean over directions": {"r²SCAN": 58.3, "PBEsol": 55.8, "RPBE": 62.2, "LAK": 59.4}, "the methods' range, as % of their mean": 11, "that resistivity along each axis, in r²SCAN": {"a": 43.7, "b": 94.9, "c": 36.2}, "that resistivity from the small cell, in r²SCAN": {"relaxed": 58.9, "with the host's atoms left on their sites": 54.3}, "the relaxed defect, in r²SCAN": {"nearest atoms' distances from it, Å (and those of their sites in the perfect crystal)": ["2 Ti at 2.10 (2.08)", "1 Ti at 2.24 (2.27)", "2 Si at 2.56 (2.51)"], "largest move of a host atom, Å": 0.11, "distance from the site's middle, Å": 0.93, "swelling of the crystal at a fixed number of sites, Å³, from the stress": 3.3, "Bader charge, e": -0.85, "host atoms' median Bader charges, e": {"Ti": 1.25}}, "search": {"starts": 6, "of which ended in this form": 4, "next lowest ends, in r²SCAN": [{"eV higher, in the large cell": 0.11, "nearest atoms": {"Si": 1, "Ti": 2}, "shortest distance, Å": 2.03}]}}, {"defect": "F bound to a vacancy on the Si site 4c (number 2)", "the added resistivity in the dilute limit, in µΩ·cm per at.%, as a mean over directions": {"r²SCAN": 58.0, "PBEsol": 55.9, "RPBE": 58.6, "LAK": 59.3}, "the methods' range, as % of their mean": 6, "that resistivity along each axis, in r²SCAN": {"a": 38.2, "b": 104.0, "c": 31.1}, "that resistivity from the small cell, in r²SCAN": {"relaxed": 58.0, "with the host's atoms left on their sites": 57.5}, "the relaxed defect, in r²SCAN": {"nearest atoms' distances from it, Å (and those of their sites in the perfect crystal)": ["2 Ti at 2.15 (2.15)", "2 Si at 2.64 (2.56)", "4 Si at 2.67 (2.62)"], "largest move of a host atom, Å": 0.14, "distance from the site's middle, Å": 0.76, "swelling of the crystal at a fixed number of sites, Å³, from the stress": 3.2, "Bader charge, e": -0.82, "host atoms' median Bader charges, e": {"Ti": 1.25}}, "search": {"starts": 6, "of which ended in this form": 3, "next lowest ends, in r²SCAN": [{"eV higher, in the large cell": 0.05, "nearest atoms": {"Ti": 2, "Si": 2}, "shortest distance, Å": 2.13}, {"eV higher, in the large cell": 0.07, "nearest atoms": {"Si": 1, "Ti": 1}, "shortest distance, Å": 1.77}]}}], "where it sits": {"about": "Each place's energy over the lowest one's, in eV, with any host atom that it replaces returned to the crystal. Vibrations are left out, and this doesn't say how much dissolves. The energies depend on the host's chemical potentials, and are given at the two outer bounds, where one of its own point defects costs nothing. A compound that forms a second phase first can stop an eV or more short of either. A functional is left out if those defects lack it, or if in it they would form by themselves. A place that is lowest at both bounds is lowest at any composition, and otherwise these don't settle it.", "at the bound that is rich in Ti": {"between the sites": {"r²SCAN": 2.27, "PBEsol": 2.14, "RPBE": 2.15}, "on the Ti site": {"r²SCAN": 2.93, "PBEsol": 2.66, "RPBE": 2.56}, "bound to a vacancy on the Si site 4c (number 1)": {"r²SCAN": 0.0, "PBEsol": 0.0, "RPBE": 0.0}, "bound to a vacancy on the Si site 4c (number 2)": {"r²SCAN": 0.28, "PBEsol": 0.2, "RPBE": 0.21}}, "at the bound that is rich in Si": {"between the sites": {"r²SCAN": 1.77, "PBEsol": 2.0, "RPBE": 1.78}, "on the Ti site": {"r²SCAN": 0.0, "PBEsol": 0.0, "RPBE": 0.0}, "bound to a vacancy on the Si site 4c (number 1)": {"r²SCAN": 0.72, "PBEsol": 1.13, "RPBE": 0.72}, "bound to a vacancy on the Si site 4c (number 2)": {"r²SCAN": 1.0, "PBEsol": 1.32, "RPBE": 0.93}}, "halfway between those": {"between the sites": {"r²SCAN": 1.66, "PBEsol": 1.51, "RPBE": 1.61}, "on the Ti site": {"r²SCAN": 1.11, "PBEsol": 0.77, "RPBE": 0.92}, "bound to a vacancy on the Si site 4c (number 1)": {"r²SCAN": 0.0, "PBEsol": 0.0, "RPBE": 0.0}, "bound to a vacancy on the Si site 4c (number 2)": {"r²SCAN": 0.28, "PBEsol": 0.2, "RPBE": 0.21}}}, "series": ["The resistivity of F between the sites in conductors for wiring", "The resistivity of foreign atoms between the sites of TiSi2 (C49)", "The resistivity of F in place of an atom in conductors for wiring", "The resistivity of foreign atoms on the Ti site of TiSi2 (C49)", "The resistivity of foreign atoms on the Si site 4c (number 1) of TiSi2 (C49)", "The resistivity of foreign atoms on the Si site 4c (number 2) of TiSi2 (C49)"], "structures, in r²SCAN": {"crystal": {"primitive vectors, Å": [[3.5275, 0.0, 0.0], [0.0, 0.0, 3.5654], [1.7638, -6.7569, 0.0]], "atoms, Å": ["Ti 1.7638 -5.3624 2.6741", "Ti 3.5275 -1.3945 0.8914", "Si 1.7638 -0.7882 2.6741", "Si 3.5275 -5.9687 0.8914", "Si 3.5275 -3.374 2.6741", "Si 1.7638 -3.3829 0.8914"], "supercell, in primitive vectors": [[-3, -3, 0], [3, -3, 0], [2, 0, 2]]}, "F between the sites": {"place in the crystal, Å": [1.696, -2.229, 4.457], "nearest atoms, from there": ["F 0 0 0", "Si 0.263 -1.665 0", "Ti -1.863 0.914 0", "Ti 1.964 0.854 0", "Si 0.064 1.604 1.843", "Si 0.064 1.604 -1.843", "Si -1.739 -1.198 -1.818", "Si -1.739 -1.198 1.818", "Si 1.892 -1.185 1.819", "Si 1.892 -1.185 -1.819", "Si 0.063 3.042 0", "Si -3.438 -1.171 0", "Ti 0.062 -3.189 1.842", "Ti 0.062 -3.189 -1.842", "Si 0.072 -1.158 3.566", "Si 0.072 -1.158 -3.566", "Si 3.622 -1.18 0", "Ti -1.696 0.834 3.551", "Ti -1.696 0.834 -3.551", "Ti 1.831 0.831 3.553", "Ti 1.831 0.831 -3.553", "Si -1.707 -3.77 0", "Si -3.497 1.471 -1.792", "Si -3.497 1.471 1.792", "Si 1.843 -3.806 0", "Si 3.621 1.454 -1.787", "Si 3.621 1.454 1.787"]}, "F on the Ti site": {"place in the crystal, Å": [1.764, -5.362, 2.674], "nearest atoms, from there": ["F 0.093 -0.116 0.129", "Si 1.251 -0.324 1.377", "Si -1.676 -0.545 -1.731", "Si 1.696 -0.605 -1.745", "Si -1.728 -0.586 1.76", "Si 0.004 1.923 -1.75", "Si -1.742 1.964 0.008", "Si 1.78 2.013 0.017", "Si 0.009 2.005 1.81", "Si -1.773 -2.165 -0.01", "Si 1.804 -2.215 0.025", "Ti 0.006 -2.809 -1.8", "Ti -0.02 -2.821 1.798", "Ti 3.5 0 0.002", "Ti -3.519 -0.001 0.002", "Ti 0.006 -0.001 -3.574", "Ti -0.013 0.02 3.575", "Si 1.774 -2.002 3.436", "Si -3.522 1.981 -1.775", "Si 3.528 1.974 -1.778", "Si -3.528 1.981 1.784", "Si 3.534 1.981 1.793", "Si -1.755 1.994 -3.563", "Si 1.761 1.991 -3.563", "Si -1.769 1.996 3.577", "Si 1.772 2.006 3.587", "Si -1.777 -2.135 -3.538"]}, "F bound to a vacancy on the Si site 4c (number 1)": {"place in the crystal, Å": [1.764, -0.788, 2.674], "nearest atoms, from there": ["F -0.926 0.076 0", "Si 0.104 1.584 -1.795", "Si 0.104 1.584 1.795", "Ti -1.797 -0.633 -1.775", "Ti -1.797 -0.633 1.775", "Ti 1.793 -0.592 1.844", "Ti 1.793 -0.592 -1.844", "Ti -1.695 2.18 0", "Ti 1.79 2.204 0", "Si 1.737 -2.523 0", "Si -0.001 -2.564 1.753", "Si -0.001 -2.564 -1.753", "Si -1.783 -2.651 0", "Si 3.465 0.01 0", "Si 0.003 0.024 3.541", "Si 0.003 0.024 -3.541", "Si -3.63 -0.042 0", "Si 0.016 4.171 0", "Si -3.519 1.561 1.754", "Si -3.519 1.561 -1.754", "Si 3.542 1.575 -1.795", "Si 3.542 1.575 1.795", "Ti -1.741 2.18 3.545", "Ti -1.741 2.18 -3.545", "Ti 1.785 2.197 -3.603", "Ti 1.785 2.197 3.603", "Ti 0.006 -4.598 0"]}, "F bound to a vacancy on the Si site 4c (number 2)": {"place in the crystal, Å": [3.528, -3.374, 2.674], "nearest atoms, from there": ["F 0 -0.756 0", "Si 1.787 0.037 -1.816", "Si 1.787 0.037 1.816", "Si -1.787 0.037 1.816", "Si -1.787 0.037 -1.816", "Ti 1.764 -1.98 0", "Ti -1.764 -1.98 0", "Ti 0 2.01 1.844", "Ti 0 2.01 -1.844", "Si 1.717 2.458 0", "Si -1.717 2.458 0", "Si 0 -2.666 1.825", "Si 0 -2.666 -1.825", "Si 3.48 0.019 0", "Si -3.48 0.019 0", "Si 0 -0.004 3.535", "Si 0 -0.004 -3.535", "Si 0 -4.156 0", "Ti 3.551 2 -1.785", "Ti 3.551 2 1.785", "Ti -3.551 2 -1.785", "Ti -3.551 2 1.785", "Ti 1.758 -1.989 3.572", "Ti -1.758 -1.989 3.572", "Ti -1.758 -1.989 -3.572", "Ti 1.758 -1.989 -3.572"]}}, "run_times": ["r²SCAN relaxation of the perfect crystal in our DFT code (6 atoms): 19 s on 8 vCPUs (AMD EPYC).", "r²SCAN relaxations from several starts, without symmetry, in our DFT code, 4 runs (72 to 73 atoms): 1,369 to 3,051 s each on 16 vCPUs (AMD EPYC 9755, AMD EPYC 9R45, Intel Xeon 6975P-C).", "r²SCAN search for lower electronic states in our DFT code, 4 runs (72 to 73 atoms): 479 to 1,002 s each on 16 vCPUs (Intel Xeon, Intel Xeon 6975P-C, Intel Xeon Platinum 8488C).", "PBEsol stresses of the perfect crystal, for its volume, in our DFT code (6 atoms): 44 s on 8 vCPUs (AMD EPYC).", "PBEsol search for lower electronic states in our DFT code, 4 runs (72 to 73 atoms): 186 to 363 s each on 16 vCPUs (AMD EPYC, AMD EPYC 9755, Intel Xeon, Intel Xeon 6975P-C).", "RPBE stresses of the perfect crystal, for its volume, in our DFT code (6 atoms): 44 s on 8 vCPUs (AMD EPYC).", "RPBE search for lower electronic states in our DFT code, 4 runs (72 to 73 atoms): 199 to 332 s each on 16 vCPUs (AMD EPYC, Intel Xeon, Intel Xeon 6975P-C).", "r²SCAN relaxation in our DFT code, 5 runs (216 to 217 atoms): 432 to 1,311 s each on 16 vCPUs (AMD EPYC 9755, Intel Xeon, Intel Xeon 6975P-C).", "r²SCAN residual resistivity in our DFT code, 11 runs (72 to 217 atoms): 113 to 918 s each on 16 vCPUs (AMD EPYC, AMD EPYC 9R45, Intel Xeon, Intel Xeon 6975P-C).", "PBEsol residual resistivity in our DFT code, 4 runs (216 to 217 atoms): 428 to 1,302 s each on 16 vCPUs (AMD EPYC, AMD EPYC 9755, Intel Xeon, Intel Xeon 6975P-C).", "RPBE residual resistivity in our DFT code, 4 runs (216 to 217 atoms): 429 to 763 s each on 16 vCPUs (AMD EPYC, Intel Xeon).", "LAK stresses of the perfect crystal, for its volume, in our DFT code (6 atoms): 48 s on 8 vCPUs (AMD EPYC).", "LAK residual resistivity in our DFT code, 3 runs (216 to 217 atoms): 393 to 1,179 s each on 16 vCPUs (AMD EPYC, Intel Xeon).", "r²SCAN single point on the perfect supercell in our DFT code, 2 runs (72 to 216 atoms): 15 to 43 s each on 16 vCPUs (AMD EPYC).", "PBEsol single point on the perfect supercell in our DFT code (216 atoms): 36 s on 16 vCPUs (AMD EPYC).", "RPBE single point on the perfect supercell in our DFT code (216 atoms): 34 s on 16 vCPUs (AMD EPYC).", "r²SCAN stresses of the perfect crystal, for its volume, in our DFT code (6 atoms): 57 s on 8 vCPUs (AMD EPYC).", "r²SCAN relaxation in our DFT code, in which at least one calculation stopped for want of memory, 2 runs: 203 to 219 s each on 16 vCPUs (AMD EPYC).", "r²SCAN relaxation in our DFT code, 2 runs (216 atoms): 29 to 34 s each on one H100.", "LAK residual resistivity in our DFT code, in which at least one calculation stopped for want of memory: 544 s on 16 vCPUs (Intel Xeon 6975P-C).", "LAK residual resistivity in our DFT code (216 atoms): 44 s on one H100."]}